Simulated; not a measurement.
{"property": "migration barrier, by several methods", "host": "SrTiO3", "host_structure": "tetragonal", "defect": "interstitial Be", "charge": 2, "unpaired_electrons": 0, "definition": "The highest point of the lowest path that was found on which the guest can travel without end in at least one direction, counted from the defect's lowest form (a form is a relaxed local minimum), at a fixed charge and spin. As for diffusion in equilibrium, the path needn't pass through that form, though a guest that starts there has to get out of it first. The guest may take a host atom's site while that atom stays beside it (within 3.3 Å for the lowest form, unless the path has a lower one, and about 4.7 Å on the way, or 0.3 Å more in the larger cell). It leaves out the energy to form the defect, and any trapping at others. That path is r²SCAN's, for travel in all three dimensions, to within about 0.05 eV. Only this charge was tried. It needn't be the stable one at a given Fermi level.", "in_every_method": "The structures are r²SCAN's, in fixed supercells on the host's r²SCAN lattice, and the other methods' values are at those. A method shares the doubts of those that it builds on. There is no zero-point, thermal or spin–orbit term, and the two functionals have no added dispersion term. The values are for supercells with no spin polarisation, and a state with opposite moments on two parts of the defect can be lower. A charged cell has a uniform background, and no correction, which would nearly cancel in a barrier.", "check_against_measurements": "The only measured barriers of interstitials in oxides were of H, Li and He in TiO₂, SnO₂ and In₂O₃. The methods agreed far better with each other than with those. The search can miss a lower form or path, which no later method would mend, and a measured barrier can include trapping or be along a harder direction.", "methods": [{"method": "r²SCAN", "program": "dft", "how": "Plane-wave PAW DFT, on the host's r²SCAN lattice, with the supercell fixed and all atoms free. Forms were relaxed from many starts and joined by climbing-image elastic bands, in r²SCAN at 420 eV, in 80 sites with one mean-value k-point. The search then went on from its low forms and hops in 270 sites with one mean-value k-point. In all it took 101 relaxations and 74 bands in r²SCAN. r²SCAN's barrier is from single points on the deciding structures, at 520 eV with 2×2×2 k-points. Those runs were made earlier, and aren't among the times below.", "known_error": "It missed 5 measured barriers in oxides by 0.42 eV on average (at worst 1.16 too low).", "barrier_eV": 1.28}, {"method": "HSE06", "program": "dft", "how": "r²SCAN's value, plus the change from r²SCAN to HSE06 in self-consistent single points, in 80 sites at 520 eV with one mean-value k-point.", "known_error": "It missed 5 measured barriers in oxides by 0.44 eV on average (at worst 1.17 too low).", "barrier_eV": 1.31}, {"method": "RPA+ on r²SCAN's orbitals", "program": "dft", "how": "r²SCAN's value, plus the change from r²SCAN to exact exchange with random-phase correlation and a local short-range correction, evaluated once on r²SCAN's orbitals. That is for the whole cell of 80 sites at 500 eV, without the cores' correlation, at the one k-point (½, ½, 0).", "known_error": "It missed 5 measured barriers in oxides by 0.47 eV on average (at worst 1.16 too low). Another k-point moved its change by up to 0.24 eV in a test with a small gap, and by 0.03 or less in four others.", "barrier_eV": 1.31, "each_run_with_its_scf": ["15.8 minutes on 32 vCPUs, with 20 GiB", "14.3 minutes on 32 vCPUs, with 21 GiB"]}, {"method": "RPA+ on HSE06's orbitals", "program": "dft", "how": "HSE06's value, plus the change from HSE06 to exact exchange with random-phase correlation and a local short-range correction, evaluated once on HSE06's orbitals. That is for the whole cell of 80 sites at 500 eV, without the cores' correlation, at the one k-point (½, ½, 0).", "known_error": "It missed 5 measured barriers in oxides by 0.47 eV on average (at worst 1.16 too low). Other k-points moved its change by up to 0.05 eV in five hops in Si and Ge.", "barrier_eV": 1.33, "each_run_with_its_scf": ["19.9 minutes on 32 vCPUs, with 28 GiB", "19.6 minutes on 32 vCPUs, with 28 GiB"]}, {"method": "CCSD(T) embedded in RPA+", "program": "dft", "how": "The value in RPA+ on HSE06's orbitals, plus the change when coupled cluster with singles, doubles and perturbative triples replaces it for 48 electrons on and around 1 Be, 4 O, 1 Ti and 1 Sr, in the same cell and at the same k-point. It keeps about 8 to 11 virtual natural orbitals for each occupied one, with an MP2 correction for more. The rest of the crystal stays in RPA+.", "known_error": "It missed 5 measured barriers in oxides by 0.46 eV on average (at worst 1.13 too low). A larger region or more virtual orbitals moved it by up to 0.03 eV in five simple closed-shell hops.", "barrier_eV": 1.27, "each_run_with_its_scf_and_rpa": ["41.2 minutes on 32 vCPUs, with 28 GiB", "40.3 minutes on 32 vCPUs, with 28 GiB"]}], "warnings_in_those_runs": {"correlation_precision": "With these settings, the correlated method runs partly below double precision."}, "structures": {"about": "r²SCAN's places in the smaller cell, in Å, of the atoms near the change, at the minimum and then at the saddle, where like atoms are paired by nearness. The saddle needn't lie beside the minimum, so the arrows needn't show a single hop, and an atom's periodic image may be nearer to the guest than the place that is shown. A star marks CCSD(T)'s region.", "unit_cell_ang": [[5.518, 0.0, 0.0], [0.0, 5.518, 0.0], [0.0, 0.0, 7.827]], "supercell_ang": [[-11.036, 0.0, 0.0], [0.0, 11.036, 0.0], [5.518, -5.518, -7.827]], "atoms": ["Be* 0.00 0.00 0.00 → 0.73 0.15 0.63", "O* 1.06 -1.07 0.01 → 1.07 -1.00 -0.26", "O* -1.43 -0.51 0.00 → -1.63 -0.63 0.12", "O* 0.51 1.43 0.01 → 0.62 1.55 -0.03", "O* 2.28 0.50 1.96 → 1.79 0.31 1.79", "Ti* 2.44 0.49 -0.07 → 2.65 0.54 -0.20", "Sr* -0.58 0.56 2.34 → -0.83 0.59 2.35", "Ti -0.50 -2.45 -0.07 → -0.51 -2.33 -0.07", "Sr -0.57 0.55 -2.37 → -0.52 0.45 -2.07", "O -0.52 -2.28 1.96 → -0.39 -2.12 1.96", "O -2.12 2.13 -0.01 → -2.07 2.07 0.04", "O 2.25 0.50 -1.96 → 2.53 0.63 -2.00", "O -0.51 -2.26 -1.96 → -0.68 -2.31 -1.96", "Sr 2.26 -2.30 1.93 → 2.26 -2.29 1.89", "Ti -0.59 3.19 -0.06 → -0.55 3.18 -0.04", "Ti -3.25 0.49 -0.06 → -3.20 0.44 -0.03"]}, "run_times": ["r²SCAN single point, in the DFT code, 2 runs (81 atoms): 10 s each on 16 vCPUs (AMD EPYC).", "HSE06 single point, in the DFT code, 2 runs (81 atoms): 45 to 46 s each on 16 vCPUs (AMD EPYC).", "RPA+ single point on r²SCAN's orbitals, in the DFT code, 2 runs (81 atoms): 861 to 949 s each on 32 vCPUs (AMD EPYC).", "RPA+ single point on HSE06's orbitals, in the DFT code, 2 runs (81 atoms): 1,177 to 1,196 s each on 32 vCPUs (AMD EPYC).", "CCSD(T) within RPA+ single point on HSE06's orbitals, in the DFT code, 2 runs (81 atoms): 2,421 to 2,474 s each on 32 vCPUs (AMD EPYC)."]}